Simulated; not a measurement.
{"formula": "LiScGeS3", "space_group": "P2_1/m", "property": "effective masses", "method": {"name": "r²SCAN+rVV10 without spin–orbit coupling or phonons, as the bare bands' conductivity masses, averaged over each edge's carriers at 300 K", "program": "The DFT code and BoltzTraP2 26.3.1", "known_error": "In our tests against HSE06 with spin–orbit coupling, r²SCAN's mean masses were 8% off for the electrons of 12 semiconductors and 13% off for the holes of nine, which were mostly too light."}, "notes": ["The layers lie in the ab plane.", "A carrier's mass is the harmonic mean over directions.", "The distance to the next band is the least at one k-point, among the states within 0.1 eV of the edge.", "Coordinates of k are in the reciprocal axes of the conventional cell.", "The remaining notes are on the crystal's structure and ground state.", "The gap in r²SCAN+rVV10 is typically 20 to 30% too narrow, by our tests."], "caution": "The crystal's structure or ground state is in some doubt; see the notes after the results.", "values": {"electron_mass_mₑ": 1.0, "electron_masses_by_direction_mₑ": {"along b": 0.38, "at 10° from a": 3.7, "at 10° from the normal to the ab plane": 33}, "electron_mass_within_layers_mₑ": 0.68, "electron_density_of_states_mass_mₑ": 2.2, "effective_density_of_conduction_states_at_300_K_per_cm3": 8.2e+19, "conduction_bottom_at": "zone-boundary point k = (0.5, 0, −0.5)", "distance_to_the_next_conduction_band_eV": 0.35, "hole_mass_mₑ": 1.5, "hole_masses_by_direction_mₑ": {"at 2° from c": 1.0, "along b": 1.1, "at 2° from the normal to the bc plane": 10}, "hole_mass_within_layers_mₑ": 2.0, "hole_density_of_states_mass_mₑ": 3.3, "effective_density_of_valence_states_at_300_K_per_cm3": 1.5e+20, "valence_top_at": "near k = (0.03, 0.08, 0.02)", "distance_to_the_next_valence_band_eV": 0.73}, "structure": {"cell": {"a": 6.168, "b": 3.635, "c": 10.685, "beta": 101.45}, "sites": [["Li", "2e", 0.0472, 0.25, 0.1538], ["Sc", "2e", 0.547, 0.25, 0.1496], ["Ge", "2e", 0.3631, 0.25, 0.5681], ["S", "2e", 0.2383, 0.25, 0.947], ["S", "2e", 0.6601, 0.25, 0.7517], ["S", "2e", 0.8373, 0.25, 0.3567]], "relaxed_in": "r²SCAN+rVV10", "starting_structure": "a calculated one from the Open Quantum Materials Database"}, "ground_state": {"method": "r²SCAN+rVV10", "program": "dft", "energy_above_hull_meV_per_atom": 37, "magnetic_order": "none"}, "notes_on_the_results": {"notes": ["The remaining notes are on the crystal's structure and ground state.", "The crystal's relaxation moved far from the starting structure."]}, "run_times": {"this_property": ["r²SCAN+rVV10 single point with band energies, 5 runs (12 atoms, 48 k-points): from 9 s (bands at 284 k-points) to 25 s (bands at 320 k-points) on 16 vCPUs, summing to 72 s.", "r²SCAN+rVV10 single point with band energies (12 atoms, 48 k-points, bands at 1 k-point): 9 s on 4 vCPUs (Intel Xeon).", "BoltzTraP2, band interpolation and Boltzmann transport (12 atoms, 3 bands, 571 irreducible k-points): 5 s on 4 vCPUs (AMD EPYC).", "Together these used 20 vCPU-minutes."]}}